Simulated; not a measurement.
{"formula": "SrZn", "space_group": "Pm-3m", "property": "relaxed structure and formation energy", "method": {"name": "r²SCAN", "program": "dft", "known_error": "On alloys and other crystals with few anions or none in our tests, it missed measured formation enthalpies by 0.05 eV per atom and volumes by 1.5% on average. Its competing phases and elements may have used any of our builds. Put on one zero, their energies agreed within 0.13 meV per atom in nine of ten, but about one magnetic run in fifty ended in another state."}, "notes": ["A learned potential took the relaxation's first steps, and DFT finished it. No distortion of lower symmetry was looked for, except any that an order of spins or orbitals brings, so the crystal may be unstable against one.", "The hull is built from a list of measured and predicted phases of these elements, in the same method. Most of those were relaxed by a learned potential and then loosely by DFT, which in a few left the potential's cell as it was.", "The states at the Fermi level are averaged over about 0.1 eV.", "The formation energy is relative to fcc Sr (ferromagnetic in r²SCAN, unlike the real metal; the moments lower that metal by about 8 meV per Sr atom) and hcp Zn."], "structure": {"cell": {"a": 3.884}, "sites": [["Sr", "1a", 0, 0, 0], ["Zn", "1b", 0.5, 0.5, 0.5]], "relaxed_in": "r²SCAN", "before_relaxation": {"source": "a calculated one from the Alexandria database", "space_group": "Pm-3m", "cell": {"a": 3.907}, "sites": [["Sr", "1a", 0, 0, 0], ["Zn", "1b", 0.5, 0.5, 0.5]]}}, "values": {"formation_energy_eV_per_atom": -0.162, "energy_above_hull_meV_per_atom": 39, "cohesive_energy_eV_per_atom": 1.8, "band_gap_eV": 0.0, "states_at_fermi_level_per_eV_per_atom": 0.66, "unenhanced_sommerfeld_coefficient_mJ_per_K2_per_mol_of_atoms": 1.55, "density_g_per_cm3": 4.34, "volume_Å3_per_atom": 29.29, "magnetic_order": "none", "dimensions_of_bonding": 3, "is_polar": false, "nearest_neighbours_Å": {"Sr–Zn": 3.36}, "neighbours": {"Sr": "8 Zn at 3.36 Å and 6 Sr at 3.88 Å", "Zn": "8 Sr at 3.36 Å [cube]"}, "shortest_distances_of_other_pairs_Å": {"Zn–Zn": 3.88}, "lowest_mixture_of_other_formulas": [{"formula": "Sr5Zn6", "space_group": "Cmmm", "share_of_atoms": 0.786, "formation_energy_eV_per_atom": -0.207, "structure_is_from": "Alexandria"}, {"formula": "Sr2Zn", "space_group": "I4/mmm", "share_of_atoms": 0.214, "formation_energy_eV_per_atom": -0.129, "structure_is_by_analogy": true}], "energy_above_that_mixture_meV_per_atom": 28}, "notes_on_the_results": {"notes": ["The crystal lies 39 meV per atom above another structure of this formula, one from the Materials Project in space group Pnma. That structure has a formation energy of −0.201 eV per atom and 31.5 Å³ per atom, and is listed with 8 atoms in its primitive cell. On its own mesh of k-points, that structure's gap is zero in r²SCAN. The Materials Project or the COD lists a sample in that space group.", "The relaxed crystal is itself among the listed phases, one built by analogy.", "No lower state came from starting with parallel or opposed spins."]}, "run_times": {"relaxation_and_ground_state": ["The learned potential PET-MAD, first guess at the structure, which DFT may not use (2 atoms): 15 s on 4 vCPUs (AMD EPYC).", "r²SCAN single point, 9 runs: from 3 s (2 atoms, 11×11×11 k-mesh, spin-polarised, light settings) to 10 s (4 atoms, 512 k-points, spin-polarised, light settings) on 4 vCPUs, summing to 57 s.", "r²SCAN relaxation, 2 runs (2 atoms, 4 steps): 5 s (3,456 k-points) and 11 s (1,458 k-points) on 4 vCPUs.", "r²SCAN single point with band energies (2 atoms, 686 k-points, bands at 140 k-points): 8 s on 4 vCPUs (Intel Xeon).", "Together these used 6.4 vCPU-minutes."]}}